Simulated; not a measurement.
{"material": "amorphous SiO₂/largely crystalline HfO₂ with an oxide layer of 75% Tm and 25% Po", "family": "dipole layers between amorphous silica and largely crystalline hafnia", "design": {"dopant": "Po", "codopant": "Tm", "share": 75}, "added_cations_1e14_per_cm2": {"Po": 1.81, "Tm": 5.44}, "method": "Learned potentials made this structure. NEP89 quenched the two films, and PET-MAD relaxed them, and then, with every mass set to 25 u, melted the middle of the stack at 5000 K, held it at 3200 K for 4.5 ps, cooled it to 1400 K in 9 ps and then to 100 K, and relaxed it. r²SCAN in our DFT code at 500 eV (PAW, Γ point, dipole correction) then relaxed it for up to 12 steps, towards 0.12 eV/Å. Atoms tagged 0 stayed where the potentials put them, and those tagged 2 moved as one body. The undoped stacks' and crystalline oxides' values were calculated beforehand in our DFT code, with the same PAW files. A threshold shift is the vacuum step of a blank, which is the same stack with a layer of HfO₂, less this stack's. The learned potential is poor for open 4f shells, so it melted Lu in place of Tm, and only the DFT relaxation tells the two apart. There Tm is trivalent, with its 4f electrons held in the core, so their levels are left out of the gap.", "check_against_measurements": "This method missed its check: for six elements, differences between mean shifts were 0.32 V off, where 0.25 was allowed and predicting no change gives 0.44. That supports a large change's direction, and not its size. The other quantities are unchecked. No measured shift was compared for Po. No measured shift was compared for Tm.", "limits": "There is no silicon channel, gate metal or fixed charge, and the layer was put at the interface by hand. The potentials have no explicit long-range electrostatics. PET-MAD's energies favour large dipoles more than r²SCAN's do, so it probably exaggerates differences between layers. The slab's free faces can set its gap. The melt's height is fixed by an assumed volume for each oxide, which the added thickness mostly repeats.", "note": "This is one small glass. Its step scatters from glass to glass by 0.6 to 1.2 V, depending on the layer, so only the mean of many is a prediction. A state's shares are as our DFT code divides it among the atoms, and another division would give other shares.", "caution": "Some of these results are doubtful; see the notes after them.", "zero_of_the_shifts": "The blank only adds HfO₂ to HfO₂, which should shift nothing, yet its vacuum step lies 0.26 ± 0.05 V from that of the stack with no layer, for an unknown cause. So the zero of these shifts is unsure by about that much, and those from the blank were mostly more negative than the measured ones.", "threshold_shift_of_all_cells_V": {"mean": -0.529, "standard_error": 0.073, "cells": 125, "mean_from_the_stack_with_no_layer": -0.262}, "r2SCAN": {"vacuum_step_hafnia_less_silica_eV": 0.737, "slab_gap_eV": 2.186, "highest_filled_state_shares": {"O": 0.96, "Si": 0.0, "Hf": 0.04, "Tm": 0.0, "Po": 0.0}, "lowest_empty_state_shares": {"O": 0.49, "Si": 0.06, "Hf": 0.0, "Tm": 0.02, "Po": 0.43}, "threshold_shift_V": -1.908, "largest_force_left_eV_per_angstrom": 0.094, "dopants": {"Po": {"effective_coordination_number": 3.77, "oxygen_bond_angstrom": 2.066, "share_of_its_oxygens_on_Si": 0.38, "share_of_its_oxygens_on_Hf": 0.38}, "Tm": {"effective_coordination_number": 5.79, "oxygen_bond_angstrom": 2.23, "share_of_its_oxygens_on_Si": 0.22, "share_of_its_oxygens_on_Hf": 0.7}}, "Si_O_Si_bridges": 43, "oxygens_on_one_Si": 10, "O_O_bonds": 0}, "structure_from_the_learned_potentials": {"cell_angstrom": [10.5, 10.5, 29.0], "elements": "O O O O O Si Si O O O O O O O Si O O Si O O O Si Si Si Si O O Si O O O Si O Si O O O O O O O Si O O O Si O Si O O Si Si O O Si O Si O O Si Si O O O Si O Si O O Si O Si Hf Hf Hf Hf Hf O O O O Hf O O Hf O Hf Hf Hf O O O O Hf O Hf O O O O O O O O O O O O O O O Hf Hf O Hf O Hf O O O Hf O Hf O O O O Hf O Hf O Hf Hf Hf O O O O O O O O O Hf O Tm O O Po O Po Tm O Tm O O O O O Tm O O O Tm Tm", "tags": "111011110011111000011110100010110000011011011000010000010010110001100001212121212122212122111222111222212211211212212212111122111111212212212211111111111111111111111", "positions_angstrom": [[5.89, 2.005, 18.639], [2.584, 7.817, 10.589], [1.984, 4.47, 10.02], [6.349, 4.383, 5.673], [6.725, 9.041, 9.125], [3.686, 7.893, 11.838], [1.07, 4.048, 11.322], [3.425, 9.15, 12.829], [3.03, 7.819, 6.025], [0.044, 4.913, 8.403], [9.482, 9.259, 12.953], [7.3, 9.325, 11.654], [9.475, 8.873, 10.177], [7.38, 4.568, 11.513], [3.206, 0.167, 13.445], [4.617, 9.996, 6.194], [5.6, 1.878, 5.679], [1.66, 4.864, 8.46], [2.139, 3.711, 7.427], [3.694, 6.544, 12.701], [5.14, 8.046, 11.129], [6.115, 3.522, 11.596], [2.486, 8.915, 9.369], [7.954, 4.515, 5.937], [4.502, 5.231, 13.253], [3.749, 8.804, 8.374], [10.024, 2.492, 7.359], [2.183, 3.877, 5.806], [6.122, 2.806, 10.134], [4.959, 3.397, 7.752], [8.578, 4.93, 17.82], [9.975, 1.665, 10.396], [3.728, 3.622, 5.376], [8.817, 10.15, 6.073], [9.662, 0.844, 5.342], [1.021, 2.878, 5.211], [1.15, 9.013, 8.372], [6.542, 2.712, 12.932], [6.644, 6.483, 9.317], [2.187, 6.271, 7.864], [1.788, 9.289, 16.213], [3.714, 0.795, 10.695], [5.723, 0.973, 8.152], [0.072, 0.552, 9.428], [2.563, 10.302, 10.181], [6.803, 7.678, 8.224], [1.872, 5.429, 5.398], [10.202, 9.527, 8.856], [5.679, 7.827, 7.055], [3.455, 1.248, 12.21], [5.149, 3.364, 6.125], [10.038, 2.383, 5.731], [9.385, 9.998, 7.574], [8.171, 4.303, 7.552], [5.798, 0.552, 6.57], [1.492, 4.112, 12.891], [9.48, 3.697, 8.301], [8.848, 3.365, 5.191], [9.018, 0.821, 11.398], [4.233, 8.568, 6.86], [6.064, 9.256, 10.598], [9.185, 2.928, 9.687], [7.244, 10.468, 6.19], [8.555, 5.945, 5.42], [9.135, 7.288, 6.14], [3.752, 2.009, 9.635], [5.174, 2.308, 8.92], [8.223, 7.359, 7.499], [0.26, 7.228, 6.318], [1.817, 6.752, 6.353], [8.934, 8.699, 5.338], [8.883, 9.693, 11.554], [0.983, 1.369, 23.373], [6.147, 8.618, 16.834], [3.578, 3.119, 22.288], [1.493, 0.886, 17.143], [8.826, 6.619, 22.265], [3.608, 4.707, 14.508], [2.461, 4.868, 21.992], [9.009, 6.965, 20.037], [7.706, 4.87, 21.98], [4.122, 4.78, 18.953], [4.948, 3.123, 23.761], [7.39, 10.113, 23.798], [6.242, 1.367, 23.384], [6.748, 3.028, 16.06], [3.578, 6.621, 22.285], [9.605, 6.166, 16.529], [8.824, 10.119, 22.264], [2.135, 3.116, 23.809], [2.048, 8.282, 19.335], [3.853, 10.146, 20.202], [8.607, 1.594, 17.66], [6.243, 4.869, 23.381], [10.193, 3.118, 23.74], [0.987, 4.866, 23.375], [3.815, 6.445, 20.099], [9.096, 9.962, 20.165], [6.08, 8.086, 15.035], [4.988, 1.375, 21.803], [4.988, 8.369, 21.801], [7.392, 6.619, 23.796], [2.133, 6.619, 23.802], [4.203, 8.343, 17.584], [7.707, 8.368, 21.977], [10.235, 1.372, 21.783], [2.042, 2.442, 15.658], [6.212, 7.974, 19.061], [10.236, 8.373, 21.785], [0.132, 7.378, 17.792], [8.36, 5.639, 14.93], [6.244, 8.366, 23.38], [7.338, 3.93, 14.358], [7.391, 3.12, 23.798], [0.987, 8.37, 23.372], [6.133, 4.876, 18.883], [3.576, 10.122, 22.284], [4.947, 10.122, 23.756], [1.586, 0.284, 13.659], [2.132, 10.12, 23.805], [2.153, 7.798, 17.463], [9.325, 3.374, 13.97], [4.287, 1.468, 19.542], [4.018, 3.6, 17.28], [10.194, 6.62, 23.739], [4.947, 6.62, 23.761], [3.465, 0.897, 17.788], [7.514, 6.434, 18.904], [8.608, 6.741, 12.353], [4.325, 8.294, 19.666], [0.625, 5.045, 15.749], [10.403, 8.543, 19.621], [8.824, 3.12, 22.265], [2.537, 4.34, 16.072], [2.46, 1.371, 21.99], [10.235, 4.867, 21.787], [3.551, 3.228, 20.083], [2.462, 8.373, 21.992], [4.986, 4.874, 21.802], [7.818, 7.347, 17.161], [10.191, 10.125, 23.738], [7.706, 1.368, 21.986], [8.531, 2.975, 19.985], [7.505, 3.208, 18.346], [5.184, 0.093, 10.662], [0.737, 2.26, 13.944], [10.138, 7.314, 14.814], [10.293, 5.041, 11.374], [8.406, 5.96, 10.512], [6.377, 0.097, 16.649], [8.234, 0.875, 15.78], [9.952, 1.368, 19.528], [10.389, 0.906, 15.599], [10.185, 5.395, 13.592], [2.808, 5.82, 17.55], [8.624, 9.39, 15.6], [0.428, 10.176, 18.43], [0.989, 2.248, 18.376], [5.999, 5.386, 13.845], [0.265, 9.369, 14.723], [4.69, 4.259, 11.924], [0.638, 2.433, 11.262], [4.102, 0.598, 14.686], [4.843, 1.71, 16.323], [7.937, 7.748, 14.124]]}, "structure_after_r2SCAN": {"cell_angstrom": [10.5, 10.5, 29.0], "elements": "O O O O O Si Si O O O O O O O Si O O Si O O O Si Si Si Si O O Si O O O Si O Si O O O O O O O Si O O O Si O Si O O Si Si O O Si O Si O O Si Si O O O Si O Si O O Si O Si Hf Hf Hf Hf Hf O O O O Hf O O Hf O Hf Hf Hf O O O O Hf O Hf O O O O O O O O O O O O O O O Hf Hf O Hf O Hf O O O Hf O Hf O O O O Hf O Hf O Hf Hf Hf O O O O O O O O O Hf O Tm O O Po O Po Tm O Tm O O O O O Tm O O O Tm Tm", "tags": "111011110011111000011110100010110000011011011000010000010010110001100001212121212122212122111222111222212211211212212212111122111111212212212211111111111111111111111", "positions_angstrom": [[5.899, 2.11, 18.428], [2.533, 7.811, 10.555], [2.031, 4.467, 9.989], [6.349, 4.383, 5.673], [6.714, 9.062, 9.085], [3.661, 7.912, 11.778], [1.087, 4.07, 11.272], [3.409, 9.176, 12.741], [3.03, 7.819, 6.025], [0.044, 4.913, 8.403], [9.464, 9.271, 12.863], [7.255, 9.354, 11.608], [9.436, 8.875, 10.134], [7.409, 4.516, 11.472], [3.16, 0.184, 13.363], [4.617, 9.996, 6.194], [5.6, 1.878, 5.679], [1.66, 4.864, 8.46], [2.139, 3.711, 7.427], [3.658, 6.567, 12.636], [5.094, 8.06, 11.032], [6.097, 3.517, 11.558], [2.478, 8.918, 9.357], [7.954, 4.515, 5.937], [4.525, 5.278, 13.146], [3.749, 8.804, 8.374], [10.024, 2.492, 7.359], [2.183, 3.877, 5.806], [6.121, 2.783, 10.108], [4.959, 3.397, 7.752], [8.594, 5.041, 17.648], [9.964, 1.67, 10.375], [3.728, 3.622, 5.376], [8.817, 10.15, 6.073], [9.662, 0.844, 5.342], [1.021, 2.878, 5.211], [1.15, 9.013, 8.372], [6.467, 2.719, 12.905], [6.648, 6.505, 9.324], [2.187, 6.271, 7.864], [1.834, 9.392, 16.009], [3.689, 0.814, 10.656], [5.723, 0.973, 8.152], [0.078, 0.562, 9.41], [2.549, 10.308, 10.15], [6.803, 7.678, 8.224], [1.872, 5.429, 5.398], [10.202, 9.527, 8.856], [5.679, 7.827, 7.055], [3.428, 1.295, 12.151], [5.149, 3.364, 6.125], [10.038, 2.383, 5.731], [9.385, 9.998, 7.574], [8.171, 4.303, 7.552], [5.798, 0.552, 6.57], [1.519, 4.169, 12.817], [9.48, 3.697, 8.301], [8.848, 3.365, 5.191], [8.965, 0.831, 11.326], [4.233, 8.568, 6.86], [6.028, 9.276, 10.55], [9.162, 2.929, 9.673], [7.244, 10.468, 6.19], [8.555, 5.945, 5.42], [9.135, 7.288, 6.14], [3.72, 2.016, 9.581], [5.161, 2.301, 8.912], [8.223, 7.359, 7.499], [0.26, 7.228, 6.318], [1.817, 6.752, 6.353], [8.934, 8.699, 5.338], [8.836, 9.702, 11.492], [0.969, 1.518, 23.12], [6.157, 8.749, 16.641], [3.564, 3.268, 22.035], [1.54, 0.995, 16.952], [8.812, 6.768, 22.011], [3.68, 4.702, 14.394], [2.448, 5.016, 21.739], [8.994, 7.116, 19.769], [7.692, 5.018, 21.727], [4.12, 4.92, 18.765], [4.935, 3.272, 23.508], [7.377, 10.262, 23.545], [6.229, 1.516, 23.131], [6.784, 3.138, 15.898], [3.565, 6.769, 22.032], [9.648, 6.225, 16.398], [8.81, 10.267, 22.01], [2.121, 3.265, 23.556], [2.072, 8.427, 19.089], [3.838, 10.281, 19.958], [8.599, 1.707, 17.466], [6.229, 5.017, 23.128], [10.179, 3.267, 23.486], [0.974, 5.015, 23.122], [3.811, 6.602, 19.855], [9.094, 10.107, 19.902], [6.035, 8.179, 14.855], [4.974, 1.524, 21.549], [4.974, 8.518, 21.548], [7.378, 6.768, 23.542], [2.12, 6.768, 23.548], [4.227, 8.437, 17.347], [7.694, 8.517, 21.724], [10.221, 1.521, 21.53], [2.121, 2.486, 15.445], [6.242, 8.142, 18.82], [10.222, 8.522, 21.532], [0.154, 7.511, 17.561], [8.394, 5.697, 14.774], [6.231, 8.515, 23.126], [7.37, 4.017, 14.22], [7.377, 3.269, 23.544], [0.973, 8.519, 23.119], [6.126, 5.01, 18.639], [3.562, 10.271, 22.031], [4.933, 10.271, 23.503], [1.536, 0.297, 13.497], [2.119, 10.268, 23.552], [2.194, 7.9, 17.25], [9.314, 3.436, 13.797], [4.301, 1.606, 19.35], [4.024, 3.694, 17.116], [10.18, 6.769, 23.486], [4.933, 6.769, 23.508], [3.486, 1.011, 17.596], [7.489, 6.566, 18.672], [8.571, 6.802, 12.196], [4.342, 8.444, 19.439], [0.619, 5.064, 15.568], [10.402, 8.687, 19.398], [8.81, 3.268, 22.012], [2.541, 4.389, 15.929], [2.446, 1.52, 21.736], [10.222, 5.016, 21.534], [3.541, 3.362, 19.853], [2.448, 8.521, 21.738], [4.972, 5.022, 21.549], [7.802, 7.41, 16.891], [10.177, 10.273, 23.485], [7.693, 1.517, 21.733], [8.526, 3.115, 19.756], [7.487, 3.333, 18.147], [5.158, 0.117, 10.612], [0.732, 2.291, 13.828], [10.163, 7.361, 14.66], [10.323, 5.08, 11.257], [8.391, 5.908, 10.461], [6.358, 0.233, 16.437], [8.218, 0.975, 15.622], [9.976, 1.52, 19.288], [10.378, 1.004, 15.435], [10.225, 5.471, 13.49], [2.804, 5.91, 17.342], [8.595, 9.485, 15.477], [0.462, 10.32, 18.223], [1.002, 2.423, 18.097], [6.034, 5.49, 13.675], [0.219, 9.429, 14.644], [4.692, 4.313, 11.806], [0.628, 2.458, 11.216], [4.063, 0.594, 14.591], [4.833, 1.835, 16.135], [7.904, 7.778, 14.038]]}, "notes_on_the_results": {"known_limit": "Where our DFT code holds a lanthanide's 4f shell in the core, it uses pslibrary's PAW files with an added f projector. That projector was set by agreement with VASP, so a repeat in VASP isn't wholly independent. "}, "run_times": ["melt and quench of 2 cells with the learned potential PET-MAD, 64 runs (165 atoms): 2,279 to 7,648 s each on 4 vCPUs (AMD EPYC, Intel Xeon).", "r²SCAN relaxation in our DFT code, 127 runs (165 atoms): 363 to 1,879 s each on 16 vCPUs (AMD EPYC, Intel Xeon).", "HSE06 single point in our DFT code, 4 runs (165 atoms): 775 to 1,304 s each on 16 vCPUs (AMD EPYC, Intel Xeon)."]}